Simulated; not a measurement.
{"series": "GaN with 2 Li on cation sites and 4 X on cation sites, in a cell of 48 formula units, stress-free", "what_changes": "the element X", "about": "These values are gathered from the members' own records, and the series may have further members that aren't given here. A pair of members is compared in the methods that have both. The methods disagree on it if two put it in opposite orders, each by more than any stated margin, and it's otherwise too close to tell if one is within that margin. Signs are counted likewise. A percentage is null where the mean size is within the margin. Agreement between methods doesn't show that they're right.", "quantities": [{"quantity": "the rock salt phase's energy over the wurtzite phase's, in meV per formula unit", "methods_and_checks": ["DFT, from structures that the learned potential PET-MAD proposed. Each semilocal functional has its own relaxations, and any other method is a single point on those of r²SCAN+rVV10. Rock salt's cations are always quasi-random. The nearest checks against measurements follow, for r²SCAN+rVV10. The dopant's share past which rock salt is lower than wurtzite, against where it first appears in films: 33% off on 4 values (mark 25%). This missed our marks. It's 49% against 35 to 40% in AlScN, 37% against 58% in ZnMgO, and 19% against 30% in AlCrN."], "members": [{"member": "Ti", "r²SCAN+rVV10": 693.1, "r²SCAN": 747.5, "PBEsol": 661.8, "LDA": 670.7, "HSE06": 757.0}, {"member": "Zr", "r²SCAN+rVV10": 669.2, "r²SCAN": 722.9, "PBEsol": 634.4, "LDA": 644.9, "HSE06": 727.4}, {"member": "Hf", "r²SCAN+rVV10": 668.0, "r²SCAN": 722.5, "PBEsol": 636.8, "LDA": 648.4, "HSE06": 726.6}, {"member": "Si", "r²SCAN+rVV10": 824.9, "r²SCAN": 876.3, "PBEsol": 776.1, "LDA": 792.4, "HSE06": 877.2}], "agreement": {"margin": 2.0, "all methods": {"on_each_member's_sign": {"agree": 4, "disagree": 0}, "on_each_pair's_order": {"agree": 5, "disagree": 0, "too_close_to_tell": 1}}, "r²SCAN against r²SCAN+rVV10": {"on_each_member's_sign": {"agree": 4, "disagree": 0}, "on_each_pair's_order": {"agree": 5, "disagree": 0, "too_close_to_tell": 1}, "mean_difference": 53.5, "mean_absolute_difference_as_percent_of_the_mean_size": 7.5, "mean_absolute_difference_in_changes_between_members_as_percent_of_their_mean_size": 2.0}, "PBEsol against r²SCAN+rVV10": {"on_each_member's_sign": {"agree": 4, "disagree": 0}, "on_each_pair's_order": {"agree": 5, "disagree": 0, "too_close_to_tell": 1}, "mean_difference": -36.5, "mean_absolute_difference_as_percent_of_the_mean_size": 5.1, "mean_absolute_difference_in_changes_between_members_as_percent_of_their_mean_size": 11.4}, "LDA against r²SCAN+rVV10": {"on_each_member's_sign": {"agree": 4, "disagree": 0}, "on_each_pair's_order": {"agree": 5, "disagree": 0, "too_close_to_tell": 1}, "mean_difference": -24.7, "mean_absolute_difference_as_percent_of_the_mean_size": 3.5, "mean_absolute_difference_in_changes_between_members_as_percent_of_their_mean_size": 8.2}, "HSE06 against r²SCAN+rVV10": {"on_each_member's_sign": {"agree": 4, "disagree": 0}, "on_each_pair's_order": {"agree": 5, "disagree": 0, "too_close_to_tell": 1}, "mean_difference": 58.2, "mean_absolute_difference_as_percent_of_the_mean_size": 8.2, "mean_absolute_difference_in_changes_between_members_as_percent_of_their_mean_size": 7.1}}}, {"quantity": "the wurtzite phase's gap, in eV", "methods_and_checks": ["DFT, from structures that the learned potential PET-MAD proposed. Each semilocal functional has its own relaxations, and any other method is a single point on those of r²SCAN+rVV10. The gap counts a defect's level. The nearest checks against measurements follow. The HSE06 gap, against AlScN, AlBN, AlYN and ZnMgO films: 12% off on 13 values (mark 10%); the changes are 39% off; 7 of 8 go the right way. This missed our marks."], "members": [{"member": "Ti", "r²SCAN+rVV10": 2.07, "r²SCAN": 2.06, "PBEsol": 1.62, "LDA": 1.8, "HSE06": 2.96}, {"member": "Zr", "r²SCAN+rVV10": 1.94, "r²SCAN": 1.94, "PBEsol": 1.49, "LDA": 1.69, "HSE06": 2.82}, {"member": "Hf", "r²SCAN+rVV10": 1.91, "r²SCAN": 1.9, "PBEsol": 1.45, "LDA": 1.66, "HSE06": 2.78}, {"member": "Si", "r²SCAN+rVV10": 1.96, "r²SCAN": 1.95, "PBEsol": 1.48, "LDA": 1.71, "HSE06": 2.87}], "agreement": {"margin": 0.03, "all methods": {"on_each_member's_sign": {"agree": 4, "disagree": 0}, "on_each_pair's_order": {"agree": 3, "disagree": 0, "too_close_to_tell": 3}}, "r²SCAN against r²SCAN+rVV10": {"on_each_member's_sign": {"agree": 4, "disagree": 0}, "on_each_pair's_order": {"agree": 4, "disagree": 0, "too_close_to_tell": 2}, "mean_difference": -0.0075, "mean_absolute_difference_as_percent_of_the_mean_size": 0.4, "mean_absolute_difference_in_changes_between_members_as_percent_of_their_mean_size": 6.0}, "PBEsol against r²SCAN+rVV10": {"on_each_member's_sign": {"agree": 4, "disagree": 0}, "on_each_pair's_order": {"agree": 3, "disagree": 0, "too_close_to_tell": 3}, "mean_difference": -0.46, "mean_absolute_difference_as_percent_of_the_mean_size": 23.4, "mean_absolute_difference_in_changes_between_members_as_percent_of_their_mean_size": 20.0}, "LDA against r²SCAN+rVV10": {"on_each_member's_sign": {"agree": 4, "disagree": 0}, "on_each_pair's_order": {"agree": 4, "disagree": 0, "too_close_to_tell": 2}, "mean_difference": -0.255, "mean_absolute_difference_as_percent_of_the_mean_size": 12.9, "mean_absolute_difference_in_changes_between_members_as_percent_of_their_mean_size": 12.0}, "HSE06 against r²SCAN+rVV10": {"on_each_member's_sign": {"agree": 4, "disagree": 0}, "on_each_pair's_order": {"agree": 4, "disagree": 0, "too_close_to_tell": 2}, "mean_difference": 0.887, "mean_absolute_difference_as_percent_of_the_mean_size": 45.1, "mean_absolute_difference_in_changes_between_members_as_percent_of_their_mean_size": 26.0}}}, {"quantity": "the barrier to uniform reversal by the layered hexagonal structure, in meV per formula unit", "methods_and_checks": ["DFT, from structures that the learned potential PET-MAD proposed. Each semilocal functional has its own relaxations, and any other method is a single point on those of r²SCAN+rVV10. A barrier is its top over the starting state, so it leaves out the larger climb from any lower structure on the way. Barriers have no measured values. The nearest checks against measurements follow, for r²SCAN+rVV10. The steepest slope of a uniform reversal's energy against its polarisation, in stress-free cells, against alloy films' coercive fields: 4.0 times as large on 9 values (mark 50%). This missed our marks. In clamped AlScN it's 6 times. Films switch by nuclei and moving walls. That slope's relative changes, against those of coercive fields: the changes are 39% off; 12 of 14 go the right way. This met our marks."], "members": [{"member": "Ti", "r²SCAN+rVV10": 374.8, "r²SCAN": 382.5, "PBEsol": 353.3, "LDA": 364.5, "HSE06": 379.4}, {"member": "Zr", "r²SCAN+rVV10": 364.3, "r²SCAN": 371.2, "PBEsol": 342.4, "LDA": 354.4, "HSE06": 365.3}, {"member": "Hf", "r²SCAN+rVV10": 367.4, "r²SCAN": 374.5, "PBEsol": 346.9, "LDA": 359.1, "HSE06": 368.8}, {"member": "Si", "r²SCAN+rVV10": 468.3, "r²SCAN": 474.2, "PBEsol": 440.0, "LDA": 456.1, "HSE06": 468.6}], "agreement": {"margin": 2.0, "all methods": {"on_each_member's_sign": {"agree": 4, "disagree": 0}, "on_each_pair's_order": {"agree": 6, "disagree": 0}}, "r²SCAN against r²SCAN+rVV10": {"on_each_member's_sign": {"agree": 4, "disagree": 0}, "on_each_pair's_order": {"agree": 6, "disagree": 0}, "mean_difference": 6.9, "mean_absolute_difference_as_percent_of_the_mean_size": 1.8, "mean_absolute_difference_in_changes_between_members_as_percent_of_their_mean_size": 1.8}, "PBEsol against r²SCAN+rVV10": {"on_each_member's_sign": {"agree": 4, "disagree": 0}, "on_each_pair's_order": {"agree": 6, "disagree": 0}, "mean_difference": -23.1, "mean_absolute_difference_as_percent_of_the_mean_size": 5.9, "mean_absolute_difference_in_changes_between_members_as_percent_of_their_mean_size": 7.5}, "LDA against r²SCAN+rVV10": {"on_each_member's_sign": {"agree": 4, "disagree": 0}, "on_each_pair's_order": {"agree": 6, "disagree": 0}, "mean_difference": -10.2, "mean_absolute_difference_as_percent_of_the_mean_size": 2.6, "mean_absolute_difference_in_changes_between_members_as_percent_of_their_mean_size": 3.8}, "HSE06 against r²SCAN+rVV10": {"on_each_member's_sign": {"agree": 4, "disagree": 0}, "on_each_pair's_order": {"agree": 6, "disagree": 0}, "mean_difference": 1.83, "mean_absolute_difference_as_percent_of_the_mean_size": 0.5, "mean_absolute_difference_in_changes_between_members_as_percent_of_their_mean_size": 4.2}}}, {"quantity": "the barrier on the lowest free path found, in meV per formula unit", "methods_and_checks": ["DFT, from structures that the learned potential PET-MAD proposed. Each semilocal functional has its own relaxations, and any other method is a single point on those of r²SCAN+rVV10. A barrier is its top over the starting state, so it leaves out the larger climb from any lower structure on the way. On a free path the rows of atoms needn't reverse in step, so its barrier depends on the cell's size. The main method is r²SCAN+rVV10. The other methods have only the saddle that is highest in the main one. Barriers have no measured values. The nearest checks against measurements follow, for r²SCAN+rVV10. The steepest slope of a uniform reversal's energy against its polarisation, in stress-free cells, against alloy films' coercive fields: 4.0 times as large on 9 values (mark 50%). This missed our marks. In clamped AlScN it's 6 times. Films switch by nuclei and moving walls. That slope's relative changes, against those of coercive fields: the changes are 39% off; 12 of 14 go the right way. This met our marks."], "members": [{"member": "Ti", "r²SCAN+rVV10": 93.2, "r²SCAN": 87.4, "PBEsol": 86.6, "LDA": 93.1, "HSE06": 83.4}, {"member": "Zr", "r²SCAN+rVV10": 95.0, "r²SCAN": 89.1, "PBEsol": 88.6, "LDA": 95.1, "HSE06": 85.3}, {"member": "Hf", "r²SCAN+rVV10": 96.2, "r²SCAN": 90.2, "PBEsol": 89.6, "LDA": 96.2, "HSE06": 86.4}, {"member": "Si", "r²SCAN+rVV10": 111.1, "r²SCAN": 105.7, "PBEsol": 103.1, "LDA": 109.9, "HSE06": 102.3}], "agreement": {"margin": 2.0, "all methods": {"on_each_member's_sign": {"agree": 4, "disagree": 0}, "on_each_pair's_order": {"agree": 4, "disagree": 0, "too_close_to_tell": 2}}, "r²SCAN against r²SCAN+rVV10": {"on_each_member's_sign": {"agree": 4, "disagree": 0}, "on_each_pair's_order": {"agree": 4, "disagree": 0, "too_close_to_tell": 2}, "mean_difference": -5.77, "mean_absolute_difference_as_percent_of_the_mean_size": 5.8, "mean_absolute_difference_in_changes_between_members_as_percent_of_their_mean_size": 3.5}, "PBEsol against r²SCAN+rVV10": {"on_each_member's_sign": {"agree": 4, "disagree": 0}, "on_each_pair's_order": {"agree": 4, "disagree": 0, "too_close_to_tell": 2}, "mean_difference": -6.9, "mean_absolute_difference_as_percent_of_the_mean_size": 7.0, "mean_absolute_difference_in_changes_between_members_as_percent_of_their_mean_size": 8.7}, "LDA against r²SCAN+rVV10": {"on_each_member's_sign": {"agree": 4, "disagree": 0}, "on_each_pair's_order": {"agree": 4, "disagree": 0, "too_close_to_tell": 2}, "mean_difference": -0.3, "mean_absolute_difference_as_percent_of_the_mean_size": 0.4, "mean_absolute_difference_in_changes_between_members_as_percent_of_their_mean_size": 7.3}, "HSE06 against r²SCAN+rVV10": {"on_each_member's_sign": {"agree": 4, "disagree": 0}, "on_each_pair's_order": {"agree": 4, "disagree": 0, "too_close_to_tell": 2}, "mean_difference": -9.52, "mean_absolute_difference_as_percent_of_the_mean_size": 9.6, "mean_absolute_difference_in_changes_between_members_as_percent_of_their_mean_size": 5.6}}}, {"quantity": "the polarisation that reverses by the layered hexagonal structure, in μC/cm²", "methods_and_checks": ["DFT, from structures that the learned potential PET-MAD proposed. Each semilocal functional has its own relaxations, and any other method is a single point on those of r²SCAN+rVV10. The nearest checks against measurements follow, for r²SCAN+rVV10. The polarisation, against the remanent one of AlScN, AlBN, AlYN, AlGdN, GaScN and ZnMgO films: 7% off on 15 values (mark 10%); the changes are 37% off; 6 of 6 go the right way. This met our marks."], "members": [{"member": "Ti", "r²SCAN+rVV10": 132.1, "r²SCAN": 131.4, "PBEsol": 131.7, "LDA": 134.4}, {"member": "Zr", "r²SCAN+rVV10": 128.8, "r²SCAN": 128.3, "PBEsol": 128.6, "LDA": 131.1}, {"member": "Hf", "r²SCAN+rVV10": 129.6, "r²SCAN": 129.0, "PBEsol": 129.3, "LDA": 132.0}, {"member": "Si", "r²SCAN+rVV10": 135.6, "r²SCAN": 134.9, "PBEsol": 135.1, "LDA": 137.9}], "agreement": {"margin": 0.3, "all methods": {"on_each_member's_sign": {"agree": 4, "disagree": 0}, "on_each_pair's_order": {"agree": 6, "disagree": 0}}, "r²SCAN against r²SCAN+rVV10": {"on_each_member's_sign": {"agree": 4, "disagree": 0}, "on_each_pair's_order": {"agree": 6, "disagree": 0}, "mean_difference": -0.625, "mean_absolute_difference_as_percent_of_the_mean_size": 0.5, "mean_absolute_difference_in_changes_between_members_as_percent_of_their_mean_size": 3.1}, "PBEsol against r²SCAN+rVV10": {"on_each_member's_sign": {"agree": 4, "disagree": 0}, "on_each_pair's_order": {"agree": 6, "disagree": 0}, "mean_difference": -0.35, "mean_absolute_difference_as_percent_of_the_mean_size": 0.3, "mean_absolute_difference_in_changes_between_members_as_percent_of_their_mean_size": 4.4}, "LDA against r²SCAN+rVV10": {"on_each_member's_sign": {"agree": 4, "disagree": 0}, "on_each_pair's_order": {"agree": 6, "disagree": 0}, "mean_difference": 2.33, "mean_absolute_difference_as_percent_of_the_mean_size": 1.8, "mean_absolute_difference_in_changes_between_members_as_percent_of_their_mean_size": 1.3}}}]}